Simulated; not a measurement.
{"formula": "Bi2S3", "space_group": "C2/m", "property": "refractive index and optical absorption", "method": {"name": "r²SCAN with spin–orbit coupling, by independent particles, with the shift that would give HSE06's gap without the coupling, and without excitons, local fields or phonons", "program": "dft", "known_error": "In our tests it missed 15 measured gaps of compounds of Tl, Pb or Bi by 0.4 eV on average, mostly too low, and eight refractive indices were 4% too high."}, "notes": ["Each transition is smeared by 0.1 eV, which limits how well an onset is placed.", "The remaining notes are on the crystal's structure and ground state.", "The ground state's two gaps alone don't show whether spin–orbit coupling has inverted the bands.", "Without spin–orbit coupling, the gap in r²SCAN+rVV10 of a compound of Pb, Bi or Po can be far wider than the real one, as it is in PbTe and Bi₂Te₃.", "With spin–orbit coupling a gap in r²SCAN+rVV10 is usually too narrow, unless the bands are inverted, so it needn't be nearer the real one than the gap without."], "structure": {"cell": {"a": 17.387, "b": 4.026, "c": 11.217, "beta": 95.25}, "sites": [["Bi", "4i", 0.1507, 0, 0.467], ["Bi", "4i", 0.1637, 0, 0.0784], ["Bi", "4i", 0.4804, 0, 0.202], ["S", "2a", 0, 0, 0], ["S", "4i", 0.0321, 0, 0.6459], ["S", "4i", 0.2947, 0, 0.3913], ["S", "4i", 0.3234, 0, 0.0865], ["S", "4i", 0.3633, 0, 0.7447]], "relaxed_in": "r²SCAN+rVV10", "starting_structure": "a calculated one from the Alexandria database"}, "values": {"refractive_index_at_long_wavelengths": 3.75, "electronic_permittivity": 14.1, "refractive_index_at_589_nm": 4.69, "refractive_index_at_589_nm_by_polarisation": {"nearly perpendicular to the ab plane": 4.37, "along b": 4.68, "at 7° from a": 5.01}, "birefringence_at_long_wavelengths": 0.229, "birefringence_at_589_nm": 0.634, "abbe_number": null, "onset_of_direct_absorption_at_1_per_μm_eV": 1.19, "onset_above_band_gap_eV": 0.53, "onset_of_direct_absorption_at_10_per_μm_eV": 1.67, "direct_absorption_at_589_nm_per_μm": 27, "efficiency_of_an_ideal_solar_cell_0.5_μm_thick_by_direct_absorption_percent": 15.5}, "measured": ["Measured on Bi2S3 (orthorhombic, Pnma): electronic permittivity 10.9."], "ground_state": {"method": "r²SCAN+rVV10", "program": "dft", "energy_above_hull_meV_per_atom": 32, "magnetic_order": "none"}, "notes_on_the_results": {"notes": ["Every transition is moved up by 0.28 eV, which without the coupling would make the least direct gap 1.29 eV, as in HSE06. The coupling narrows r²SCAN's least direct gap by 0.50 eV, to 0.51 eV, which the shift makes 0.79 eV. It narrows r²SCAN's band gap by 0.51 eV, and the same change turns the 1.17 eV in HSE06 into 0.66 eV.", "Direct absorption that is under 1 per μm, but can still matter in a thick piece, begins at the least direct gap of 0.79 eV.", "Some polarisation reaches 1 per μm at 1.13 eV, and at 1.25 eV all of them do, a spread of 0.12 eV. The first polarisation lies perpendicular to the bc plane and the last along b, 90° apart.", "Up to 8 eV, the mean ε₂, smoothed, has a peak of 19 at 2.9 eV.", "Light of 589 nm lies above the direct gap, so the index there is the real part of a complex one, which we haven't tested and which can change fast with the wavelength. The mean index doesn't rise from 656 nm to 486, where it is 4.55 and 4.41, so it has no Abbe number.", "Sunlight (AM1.5G) offers 61.1 mA/cm² above the band gap of 0.66 eV, of which a film 500 nm thick on a mirror, with no reflection at its front, absorbs 44.3 by direct transitions. With only the radiative loss of a perfect absorber with that gap, a film's efficiency would be 15.5%.", "Without the coupling, by the same functional and shift, absorption would reach 1 per μm at 1.76 eV, which is 0.59 eV above its band gap of 1.17 eV; the spread between polarisations would be 0.42 eV; at 589 nm the absorption would be 5.0 per μm and the index 4.31; a film's efficiency would be 18.8%.", "The remaining notes are on the crystal's structure and ground state.", "The crystal lies 32 meV per atom above another structure of this formula, a measured one (COD 9003474) in space group Pnma."]}, "run_times": {"this_property": ["r²SCAN single point (15 atoms, 24 k-points): 10 s on 4 vCPUs (AMD EPYC).", "r²SCAN single point (15 atoms, 108 k-points): 7 s on 16 vCPUs (AMD EPYC).", "r²SCAN single point with band energies (15 atoms, 24 k-points, bands at 63 k-points): 10 s on 16 vCPUs (AMD EPYC).", "r²SCAN single point with band energies (15 atoms, 24 k-points, bands at 10 k-points): 13 s on 4 vCPUs (AMD EPYC).", "HSE06 single point with band energies (15 atoms, 60 k-points, bands at 3 k-points): 34 s on 32 vCPUs (AMD EPYC).", "r²SCAN+SOC single point with band energies (15 atoms, 24 k-points, with a search for the band edges over many further k-points): 18 s on 16 vCPUs (AMD EPYC).", "r²SCAN+SOC ground state and band symmetries (15 atoms, 72 k-points): 90 s on 16 vCPUs (AMD EPYC).", "r²SCAN+SOC single point with independent-particle optics (15 atoms, 80 k-points, 640-point k-mesh for the optics, 142 empty bands): 47 min on 16 vCPUs (AMD EPYC).", "r²SCAN single point with independent-particle optics (15 atoms, 80 k-points, 640-point k-mesh for the optics, 71 empty bands): 88 s on 16 vCPUs (AMD EPYC).", "r²SCAN single point with independent-particle optics (15 atoms, 60 k-points, 71 empty bands): 12 min on 4 vCPUs (AMD EPYC).", "Together these used 15 vCPU-hours."]}}